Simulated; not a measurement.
{"formula": "Li6Pt2O7", "space_group": "P-1", "property": "relaxed structure and formation energy", "method": {"name": "r²SCAN", "program": "our DFT code", "known_error": "On oxides and halides in our tests, it missed measured formation enthalpies by 0.07 eV per atom and volumes by 1% on average. Its competing phases and elements may have used any of our builds. Put on one zero, their energies agreed within 0.13 meV per atom in nine of ten, but about one magnetic run in fifty ended in another state."}, "notes": ["A learned potential took the relaxation's first steps, and DFT finished it. No distortion of lower symmetry was looked for, except any that an order of spins or orbitals brings, so the crystal may be unstable against one.", "The values with spin–orbit coupling rest on a further run, with no atom moved. All the others leave it out. In our tests on six compounds, our DFT code and VASP differed by 0.01 eV per atom on average in the coupling's effect on the formation energy.", "The hull is built from a list of measured and predicted phases of these elements, in the same method. Most of those were relaxed by a learned potential and then loosely by DFT, which in a few left the potential's cell as it was.", "In our tests the cohesive energies of 22 transition metals missed by 0.4 eV per atom on average, and a compound carries its elements' errors in proportion.", "A label such as Li1 counts that element's sites, in the structure's order.", "The formation energy is relative to bcc Li, fcc Pt and O₂ molecules.", "Our list of phases has no other structure of this formula, so none was compared.", "In our tests on compounds of Rh, Ir, Pd, Pt or Au with oxygen or a halogen, the gap in r²SCAN was typically 30 to 50% narrower than HSE06's, which may itself be too wide."], "structure": {"cell": {"a": 5.107, "b": 5.181, "c": 5.845, "alpha": 72.42, "beta": 89.21, "gamma": 79.67}, "sites": [["Li", "2i", 0.1287, 0.3048, 0.6867], ["Li", "2i", 0.1375, 0.2711, 0.1702], ["Li", "2i", 0.4243, 0.7233, 0.5536], ["Pt", "2i", 0.3684, 0.7523, 0.0646], ["O", "1a", 0, 0, 0], ["O", "2i", 0.237, 0.5159, 0.3654], ["O", "2i", 0.2752, 0.5084, 0.8768], ["O", "2i", 0.49, 0.9954, 0.2394]], "relaxed_in": "r²SCAN", "before_relaxation": {"source": "a calculated one from the Open Quantum Materials Database", "space_group": "P-1", "cell": {"a": 5.115, "b": 5.171, "c": 5.85, "alpha": 72.93, "beta": 89.66, "gamma": 79.92}, "sites": [["Li", "2i", 0.1305, 0.2935, 0.6871], ["Li", "2i", 0.1356, 0.2725, 0.1728], ["Li", "2i", 0.4206, 0.7241, 0.5555], ["Pt", "2i", 0.3686, 0.7524, 0.0659], ["O", "1a", 0, 0, 0], ["O", "2i", 0.2347, 0.5191, 0.3681], ["O", "2i", 0.2721, 0.509, 0.8746], ["O", "2i", 0.4933, 0.9986, 0.2436]]}}, "values": {"formation_energy_eV_per_atom": -1.543, "energy_above_hull_meV_per_atom": 52, "cohesive_energy_eV_per_atom": 4.26, "band_gap_eV": 1.67, "gap_is_direct": false, "least_direct_gap_eV": 1.74, "density_g_per_cm3": 6.23, "volume_Å3_per_atom": 9.66, "magnetic_order": "none", "formation_energy_with_spin_orbit_eV_per_atom": -1.557, "band_gap_with_spin_orbit_eV": 1.63, "least_direct_gap_with_spin_orbit_eV": 1.68, "dimensions_of_bonding": 3, "is_polar": false, "nearest_neighbours_Å": {"Li–O": 1.91, "Pt–O": 2.0}, "neighbours": {"Li1 and Li3": "5 O at 1.91 to 2.26 Å [LiO₅ square pyramid]", "Li2": "5 O at 1.99 to 2.19 Å [LiO₅ square pyramid]", "Pt": "6 O at 2.00 to 2.07 Å [PtO₆ octahedron, angles 84 to 93°]", "O1": "2 Pt at 2.05 Å and 4 Li (2 at 2.16 and 2 at 2.21 Å)", "O2": "5 Li at 1.91 to 2.10 Å and 1 Pt at 2.00 Å", "O3": "4 Li at 1.98 to 2.19 Å and 2 Pt at 2.02 and 2.03 Å", "O4": "4 Li at 2.02 to 2.26 Å and 2 Pt at 2.02 and 2.07 Å"}, "shortest_distances_of_other_pairs_Å": {"Li–Li": 2.56, "Li–Pt": 2.82, "Pt–Pt": 3.0}, "lowest_mixture_of_other_formulas": [{"formula": "Li2PtO3", "space_group": "C2", "share_of_atoms": 0.667, "formation_energy_eV_per_atom": -1.495, "structure_is_from": "the Materials Project"}, {"formula": "Li8PtO6", "space_group": "R-3", "share_of_atoms": 0.333, "formation_energy_eV_per_atom": -1.796, "structure_is_from": "the Materials Project"}], "energy_above_that_mixture_meV_per_atom": 52}, "notes_on_the_results": {"notes": ["Through their 5 O, Li1 and Li3 each share edges with 5 Li and 3 Pt, and corners with 7 Li (Li–O–Li 98 to 180°) and 2 Pt. Through its 5 O, Li2 shares edges with 4 Li and 4 Pt, and corners with 8 Li (Li–O–Li 98 to 180°) and 1 Pt. Through its 6 O, Pt shares edges with 10 Li and 2 Pt, and corners with 5 Li and 1 Pt (Pt–O–Pt 180°).", "The relaxed crystal is itself among the listed phases, one from OQMD.", "No moments survive from a start with parallel spins.", "The band gap is indirect, from a point near k = (−0.44, 0.14, 0.35) to a point near k = (−0.24, 0.4, 0.07). The least direct gap lies at a point near k = (−0.41, 0.19, 0.22). Here k is in the reciprocal axes of the conventional cell."]}, "run_times": {"relaxation_and_ground_state": ["The learned potential PET-MAD, first guess at the structure, which DFT may not use (15 atoms): 13 s on 4 vCPUs (AMD EPYC).", "Our DFT code, r²SCAN single point, 2 runs (15 atoms): 10 s (72 k-points, spin-polarised) and 10 s (280 k-points) on 16 vCPUs (Intel Xeon).", "Our DFT code, r²SCAN single point (15 atoms, 48 k-points): 8 s on 4 vCPUs (Intel Xeon).", "Our DFT code, r²SCAN relaxation (15 atoms, 72 k-points, 8 steps): 9 s on 16 vCPUs (Intel Xeon).", "Our DFT code, r²SCAN single point with band energies, 2 runs (15 atoms, 72 k-points): 8 s (bands at 198 k-points) and 8 s (bands at 94 k-points) on 16 vCPUs (Intel Xeon).", "Our DFT code, r²SCAN single point with band energies (15 atoms, 72 k-points, bands at 51 k-points): 14 s on 4 vCPUs (Intel Xeon).", "Our DFT code, r²SCAN+SOC single point with band energies (15 atoms, 48 k-points, bands at 15 k-points): 14 s on 16 vCPUs (Intel Xeon).", "Together these used 18 vCPU-minutes."]}}